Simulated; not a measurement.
{"formula": "Rb3Ba2UO6", "space_group": "C2/m", "property": "effective masses", "method": {"name": "r²SCAN+U without spin–orbit coupling or phonons, as the bare bands' conductivity masses, averaged over each edge's carriers at 300 K", "program": "The DFT code and BoltzTraP2 26.3.1"}, "notes": ["A carrier's mass is the harmonic mean over directions.", "The distance to the next band is the least at one k-point, among the states within 0.1 eV of the edge.", "A density-of-states mass is that of one band with both spins which would hold as many carriers.", "The moments are held in their order, which a real crystal may have lost at 300 K. Another order, even of nearly the same energy, can halve or double a heavy mass.", "Values are capped at 50 mₑ. A heavier mass is only rough, and the interpolation's noise can make it far too light.", "These masses can depend strongly on the U, and with the same U two codes differed by a quarter in one of our tests. Real carriers in such a crystal may hop as small polarons, which are left out.", "In reality an actinide's 5f bands are much changed by spin–orbit coupling and by correlation, which are left out, so the figures for any edge that is made of them are only a rough guide.", "The remaining notes are on the crystal's structure and ground state.", "The ground state's moments on uranium are the spins alone, without the orbital moments that spin–orbit coupling brings. The real moments on uranium, and their order, may be quite different, or they may vanish.", "In our tests on UO₂, CeO₂ and CeF₃, the gap in r²SCAN+U was about 1 to 3 eV too narrow (against the measured gaps in Chen and Kaltsoyannis, J. Phys. Chem. C 126, 11426, 2022; Lukens et al., Chemical Science, 2023; and Itoh et al., Journal of Luminescence, 2009).", "With spin–orbit coupling a gap in r²SCAN+U is usually too narrow, so it needn't be nearer the real one than the gap without.", "r²SCAN+U can choose the wrong magnetic order, or give one to a crystal that really has none."], "caution": "Some of these results are doubtful; see the notes after them.", "values": {"electron_mass_mₑ": 2.8, "electron_masses_by_direction_mₑ": {"at 12° from [101]": 1.7, "at 14° from [10−1]": 3.5, "along b": 5.2}, "electron_density_of_states_mass_mₑ": 3.4, "effective_density_of_conduction_states_at_300_K_per_cm3": 1.6e+20, "conduction_bottom_at": "Γ", "distance_to_the_next_conduction_band_of_its_spin_eV": 0.15, "distance_to_the_conduction_bottom_of_the_other_spin_eV": 0.01, "hole_mass_mₑ": "over 50", "hole_masses_by_direction_mₑ": {"at 4° from the normal to the bc plane": "over 50", "along b": "over 50", "at 4° from c": "over 50"}, "hole_density_of_states_mass_mₑ": 18, "effective_density_of_valence_states_at_300_K_per_cm3": 1.9e+21, "valence_top_at": "Γ", "distance_to_the_next_valence_band_of_its_spin_eV": 1.34, "distance_to_the_valence_top_of_the_other_spin_eV": 1.34}, "structure": {"cell": {"a": 6.618, "b": 11.459, "c": 6.842, "beta": 108.88}, "sites": [["Rb", "2a", 0, 0, 0], ["Rb", "4g", 0, 0.3361, 0], ["Ba", "4h", 0, 0.1668, 0.5], ["U", "2d", 0, 0.5, 0.5], ["O", "4i", 0.2861, 0, 0.6866], ["O", "8j", 0.2003, 0.362, 0.6869]], "relaxed_in": "r²SCAN+U (U = 1 eV on uranium)", "starting_structure": "a calculated one from the Alexandria database"}, "ground_state": {"method": "r²SCAN+U", "program": "dft", "energy_above_hull_meV_per_atom": 0, "magnetic_order": "ferromagnetic", "kind_of_order_is_decided_in_this_method": false}, "notes_on_the_results": {"notes": ["Holes, whose edge lies at Γ: 160 mₑ at 4° from the normal to the bc plane, 210 along b and 460 at 4° from c, with a harmonic mean of 230. Their density-of-states mass, that of one band with both spins which would hold as many carriers as all their valleys do, is 17.8 mₑ. At the edge's own wavevector, the next band of its spin lies 1.46 eV lower. Among the states within 0.1 eV of the edge, that vertical distance falls to about 1.34 eV. The other spin's edge lies about 1.34 eV lower.", "The remaining notes are on the crystal's structure and ground state.", "The magnetic order is undecided, since the lowest states are too close to rank with confidence."], "on_the_method": {"known_error": "We have no test on magnets or on bands as narrow as its holes', whose masses depend strongly on the functional and the U, and whose real carriers often hop as small polarons."}}, "run_times": {"this_property": ["r²SCAN+U single point with band energies, 5 runs (12 atoms, 192 k-points, spin-polarised): from 36 s to 2.5 min (both of those: bands at 320 k-points) on 16 vCPUs, summing to 6.5 min.", "BoltzTraP2, band interpolation and Boltzmann transport (12 atoms, 6 bands, 594 irreducible k-points): 8 s on 4 vCPUs (AMD EPYC).", "Together these used 1.7 vCPU-hours."]}}